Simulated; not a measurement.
{"formula": "UNpO4", "space_group": "R-3m", "property": "electric field gradients and quadrupole couplings", "method": {"name": "r²SCAN+U (U = 1 eV on uranium and 1 eV on Np)", "program": "dft", "known_error": "In our tests on 74 crystals, none a known magnet or with a U, 83 quadrupole couplings lay typically 10% from the measured ones, but small ones can be far off, and in four salts with nearly degenerate d orbitals Fe's Mössbauer splittings were mostly 1.6 to 3 times too large."}, "notes": ["The gradients are for atoms at rest. Vzz is the tensor's principal value of largest size. A coupling is the size of eQVzz/h, for the isotope's tabulated quadrupole moment Q (Stone, IAEA, INDC(NDS)-0833, 2021). A site's number counts its element's sites in the structure's order.", "Spin–orbit coupling is left out, which can move the gradients at and beside U and Np. In our tests it moved some heavy elements' by next to nothing, and Bi's in Bi₂Se₃ by over half.", "The gradients are those of the magnetic state, whose order, uneven filling of the orbitals or slight distortion can give a site a gradient or an asymmetry that the structure's symmetry forbids. Where it makes a site's atoms differ, the largest is given. An NQR line leaves out the hyperfine field of that order, which would split it.", "The remaining notes are on the crystal's structure and ground state.", "The ground state's moments on uranium and neptunium are the spins alone, without the orbital moments that spin–orbit coupling brings. The real moments on uranium and neptunium, and their order, may be quite different, or they may vanish.", "In our tests on UO₂, CeO₂ and CeF₃, the gap in r²SCAN+U was about 1 to 3 eV too narrow (against the measured gaps in Chen and Kaltsoyannis, J. Phys. Chem. C 126, 11426, 2022; Lukens et al., Chemical Science, 2023; and Itoh et al., Journal of Luminescence, 2009).", "r²SCAN+U can choose the wrong magnetic order, or give one to a crystal that really has none."], "caution": "Some of these results are doubtful; see the notes after them.", "structure": {"cell": {"a": 3.848, "c": 19.035}, "sites": [["U", "3a", 0, 0, 0], ["Np", "3b", 0, 0, 0.5], ["O", "6c", 0, 0, 0.1254], ["O", "6c", 0, 0, 0.3752]], "relaxed_in": "r²SCAN+U (U = 1 eV on uranium and 1 eV on Np)", "starting_structure": "a calculated one from the Alexandria database"}, "values": {"sites": {"U": {"Vzz_1e21_V_per_m2": null}, "Np": {"Vzz_1e21_V_per_m2": null}, "O1": {"Vzz_1e21_V_per_m2": -0.191, "asymmetry": 0.57, "Vzz_axis": "at 78° to its shortest bond (to Np)", "isotope": "17O", "quadrupole_coupling_size_MHz": 0.118, "highest_NQR_line_MHz": 0.034}, "O2": {"Vzz_1e21_V_per_m2": 0.3, "asymmetry": 0.86, "Vzz_axis": "at 77° to its shortest bond (to U)", "isotope": "17O", "quadrupole_coupling_size_MHz": 0.183, "highest_NQR_line_MHz": 0.05}}}, "ground_state": {"method": "r²SCAN+U", "program": "dft", "energy_above_hull_meV_per_atom": 7, "magnetic_order": "ferromagnetic"}, "notes_on_the_results": {"notes": ["In 10²¹ V/m², Vzz comes out as +10.5 (asymmetry 0.14) at U and +6.43 (asymmetry 0.48) at Np. That isn't given as a value, since the f shell may be partly filled, and this calculation can't be relied on for which of its orbitals are filled.", "By Löwdin's projections, O1's p orbital along the axis of Vzz holds 1.62 electrons, and the two across it 1.62 each on average; O2's p orbital along the axis of Vzz holds 1.61 electrons, and the two across it 1.62 each on average. These counts move charge from anions to cations, so they compare only between sites with like neighbours, and to about 0.03 electron. In our tests an imbalance of under 0.2 electron followed the gradient poorly.", "Where the asymmetry is near 1, Vzz's sign and axis say little.", "The remaining notes are on the crystal's structure and ground state.", "An order of the f orbitals strains the crystal by up to 1.2% and shifts atoms by up to 0.02 Å, which is averaged out in the structure that is given.", "The electrons with a U may settle in several states, and this is the lowest that a search found in this cell. An order of f orbitals can distort a crystal far more here than it really does."]}, "run_times": {"this_property": ["r²SCAN+U single point with electric field gradients (6 atoms, 480 k-points, spin-polarised): 94 s on 4 vCPUs (Intel Xeon).", "r²SCAN+U single point (6 atoms, 480 k-points, spin-polarised): 2.3 min on 4 vCPUs (Intel Xeon).", "Together these used 15 vCPU-minutes."]}}